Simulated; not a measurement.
{"formula": "W3Mo", "space_group": "Cmcm", "property": "optical response and colour of a metal", "method": {"name": "r²SCAN", "program": "dft", "known_error": "In our tests on 21 metals, its reflectance near 633 nm missed the measured one by 4 percentage points in the median, but by 19 to 28 in copper, TiN and AuAl₂, and in an earlier test by 38 in VN."}, "notes": ["The spectrum is that of independent particles, without local fields or spin–orbit coupling. The free electrons' damping isn't calculated, but taken as 0.1 eV. The transitions between bands are smeared by 0.1 eV, and their lifetimes, which would smooth peaks and dips, are left out.", "A reflectance is a flat surface's at normal incidence, and the colour is that of its mirror reflection in daylight. They and ε are means over polarisations. The film is free-standing and has that mean ε, and the sunlight is AM1.5G. The sphere is far smaller than the wavelength, and a value for a range is a mean over photon energy.", "The lowest plasmon is taken as the first energy at which ε₁ rises through zero with an ε₂ under 2, or under 5 if that zero is sharp. The strongest peak of energy loss can lie far higher. Over 8 eV ε₁ often grazes zero, so the plasmon can be many eV wide, and another zero could have counted. Its energy hasn't been tested against measurement."], "structure": {"cell": {"a": 6.323, "b": 8.954, "c": 4.475}, "sites": [["W", "4c", 0, 0.1246, 0.25], ["W", "8g", 0.2496, 0.375, 0.25], ["Mo", "4c", 0, 0.6254, 0.25]], "relaxed_in": "r²SCAN", "starting_structure": "a calculated one from the Alexandria database"}, "values": {"unscreened_plasma_energy_of_free_electrons_eV": 7.37, "polarisation_of_plasmon_and_onset": "none, as they are those of the mean ε", "lowest_plasmon_eV": 15.72, "interband_onset_eV": null, "reflectance_percent": {"450 nm": 53, "550 nm": 56, "633 nm": 55, "650 nm": 56}, "permittivity_at_633_nm": {"ε1": 4.2, "ε2": 26}, "interband_ε2": {"0.5 eV": 29, "0.75 eV": 31, "1 eV": 23, "1.25 eV": 19, "1.5 eV": 20, "2 eV": 25, "3 eV": 22, "5 eV": 23}, "colour_CIELAB": {"L*": 79, "a*": -1, "b*": 2, "C*": 2}, "sunlight_absorbed_by_an_opaque_piece_percent": 37, "daylight_through_a_10_nm_film_percent": 17, "width_of_hyperbolic_range_eV": 0.0, "absorption_of_a_small_sphere_in_water_um2_per_um3": {"400 to 700 nm": 10, "700 to 1350 nm": 5.2}, "mean_interband_ε2_from_800_to_2500_nm": 24}, "ground_state": {"method": "r²SCAN", "program": "dft", "energy_above_hull_meV_per_atom": 2, "magnetic_order": "none"}, "notes_on_the_results": {"notes": ["The free electrons' plasma energy is 7.37 eV (7.5 along a, 7.3 along b and 7.3 along c). The mean ε₁ first rises through zero at 1.49 eV, but with an ε₂ of 22 that is too damped to count as a plasmon. The lowest zero that is sharp, or has little loss, is the plasmon at 15.72 eV.", "Up to 8 eV, the mean ε₂ of the transitions between bands has local peaks of 26 at 2.2 eV and 27 at 5.4 eV. It is already over 1 at 0.3 eV, the lowest energy that is looked at, so no onset is given. A clear window, in which it stays under 1 just above the plasmon, is looked for only where the plasmon lies under 5 eV.", "The absorption of a small sphere of it in water has no strong, clear peak between 0.5 and 5 eV, but rises to 22 μm² per μm³ by 5 eV. The sphere's plasmon needs ε₁ near −3.5 and a small ε₂."]}, "run_times": {"this_property": ["r²SCAN single point with independent-particle optics (8 atoms, 480 k-points, 79 empty bands): 33 min on 4 vCPUs (AMD EPYC)."]}}